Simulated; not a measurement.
{"formula": "Ni12ZnSb3", "space_group": "P4/mmm", "property": "magnetic moments under pressure", "method": {"name": "r²SCAN, from cells of slightly less and more volume with the shape and atoms relaxed, at 0 K", "program": "dft", "known_error": "In our tests of r²SCAN on three strongly magnetic metals, the net moment's fall with pressure was within 12% of the measured one in two of them, but three times too small in YFe₂, and in 29 crystals whose d ln m/d ln V was 1 or more, another meta-GGA found no magnetic order in half, and typically differed by a factor of two in the rest."}, "notes": ["The values leave out spin–orbit coupling.", "The remaining notes are on the crystal's structure and ground state.", "r²SCAN can give a metal moments that are too large, or that the real one lacks, and can choose the wrong order."], "caution": "The crystal's structure or ground state is in some doubt; see the notes after the results.", "values": {"log_moment_slope_with_log_volume": 4.7, "hydrostatic_bulk_modulus_GPa": 188}, "structure": {"cell": {"a": 3.672, "c": 14.434}, "sites": [["Ni", "1a", 0, 0, 0], ["Ni", "1b", 0, 0, 0.5], ["Ni", "2g", 0, 0, 0.2479], ["Ni", "4i", 0, 0.5, 0.1165], ["Ni", "4i", 0, 0.5, 0.3724], ["Zn", "1c", 0.5, 0.5, 0], ["Sb", "1d", 0.5, 0.5, 0.5], ["Sb", "2h", 0.5, 0.5, 0.2408]], "relaxed_in": "r²SCAN", "starting_structure": "a calculated one from the Alexandria database"}, "ground_state": {"method": "r²SCAN", "program": "dft", "energy_above_hull_meV_per_atom": 20, "magnetic_order": "ferromagnetic", "kind_of_order_is_decided_in_this_method": false}, "notes_on_the_results": {"notes": ["With 2% less and more volume (steps of 0.02 in ln V), and the shape and atoms relaxed, in the same magnetic order, the pressure changes by +3.94 and −3.57 GPa, which is a bulk modulus of 188 GPa. Each 1% of volume changes a by 0.32% and c by 0.36%.", "The integral of the spin density's size, which is 0.12 μB per atom, changes by −9.07% when squeezed and by +9.72% when stretched, so d ln m/d ln V is 4.70. The net moment changes by −0.058 and +0.053 μB per formula unit.", "The remaining notes are on the crystal's structure and ground state.", "The magnetic order is undecided, since the lowest states are too close to rank with confidence."]}, "run_times": {"this_property": ["r²SCAN relaxation in a fixed cell, 7 runs (16 atoms, 484 k-points, spin-polarised): from 56 s (1 step) to 98 s (2 steps) on 16 vCPUs (Intel Xeon), summing to 8.4 min."]}}